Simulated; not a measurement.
{"formula": "InP", "space_group": "F-43m", "property": "point defect", "of": {"defect": "interstitial F"}, "method": {"name": "HSE06 supercell at one k-point, with the atoms relaxed from where r²SCAN+rVV10 left them after a search in PBEsol, and corrected for its size, with r²SCAN+rVV10's changes of energy in a larger supercell of 128 atoms", "program": "VASP 6.6.1, with our DFT code for the band gap and the permittivities, our DFT code for the step to the valence-band top, and pydefect 0.10.1 for the correction", "known_error": "This sort of defect wasn't checked systematically, but donors' levels deeper than 0.1 eV were 0.3 eV from measured ones on average, and anion vacancies' 0.5 eV; those tests had no larger supercell and no relaxation in the hybrid. This method failed a later check on impurities of many sorts, though it would have passed without the cases in Ge. It missed 11 of 52 measured levels, and we allowed at most a fifth. With each missed one put at a band edge, it was off by 17% of the gap on average, and a guess of mid-gap by 24%. That leaves out 54 more, which it hadn't settled or hadn't been run for. Of the 33 in hosts other than Ge it missed 2, and was off by 9%, against that guess's 24%. Any check of this hybrid's levels against measurement, here or in the notes, used r²SCAN's step from the supercell's highest filled level to the valence-band top. None was repeated with the hybrid's own step, which is used here. That step is calculated in our DFT code, and is taken to be the same in VASP."}, "notes": ["Charges from +1 to −1 were calculated, in a supercell of 54 atoms whose images lie 12.5 Å apart. There, at one mean-value k-point, away from Γ, VASP relaxed eleven defect structures with PBEsol, and then, with r²SCAN+rVV10, the best at each charge that the defect held. A relaxation stops, often at its first step in the second functional, once it is predicted to gain under 4 meV more in the first or 8 meV in the second, and that gain is counted. One that runs out of steps may have up to 50 meV left. The size correction (after Kumagai and Oba) uses a static permittivity of 12.5.", "Only its likeliest places were calculated, so a lower one may have been missed. Only the nearest neighbours are listed, so longer bonds may be left out."], "caution": "The crystal's structure or ground state is in some doubt; see the notes after the results.", "structure": {"cell": {"a": 5.886}, "sites": [["In", "4a", 0, 0, 0], ["P", "4c", 0.25, 0.25, 0.25]], "relaxed_in": "r²SCAN+rVV10", "starting_structure": "a measured one from the Crystallography Open Database"}, "values": {"host_band_gap_eV": 1.42, "stable_charges": [1, -1], "transition_levels": [{"charges": "+1/-1", "above_valence_band_eV": 0.26, "below_conduction_band_eV": 1.15}]}, "ground_state": {"method": "r²SCAN+rVV10", "program": "our DFT code", "energy_above_hull_meV_per_atom": 0, "magnetic_order": "none"}, "notes_on_the_results": {"notes": ["VASP then relaxed the perfect cell and two of the defect's structures in HSE06, on the same lattice but without dispersion forces. The perfect cell's atoms hardly moved. The valence-band top is the perfect cell's highest level, moved by HSE06's own step from its k-point to the true top, and the gap of 1.4 eV is HSE06's by our DFT code. The step from the perfect cell's highest filled level to the valence-band top is 0.14 eV, by two HSE06 runs in our DFT code on r²SCAN+rVV10's structures: the perfect supercell at its one k-point, and the crystal's own cell on a k-mesh. Having only one k-point shifts that level, usually downwards through the exact exchange, and counting the step from it cancels that error.", "With r²SCAN+rVV10, VASP also relaxed the states that are stable or nearly so in a larger supercell, of 128 atoms whose images lie 16.6 Å apart, and corrected them likewise. That changed their energies by −0.16 eV at +1 and −0.02 eV at −1. HSE06 wasn't run in that cell, and its energies at those charges are given the same changes.", "As the Fermi level rises through the gap, the defect's charge goes from +1 to −1. (+1/−1) lies 0.26 eV above the valence-band top and 1.15 eV below the conduction-band bottom. It takes more than one electron at once (negative U), and there the charge 0 lies 0.22 eV higher by a hydrogen-like estimate.", "Counting from the valence-band top, the study from r²SCAN+rVV10's energies, in the same gap, has (+1/−1) at 0.10 eV.", "At a charge of −1, it has 4 In at 2.40 to 2.44 Å. At a charge of +1, it has 1 P at 1.72 Å.", "The defect's own relaxation in HSE06 gained 0.01 eV at +1 and 0.01 eV at −1.", "The functionals r²SCAN+rVV10, HSE06 and DD-RSH-CAM agree that this defect can turn positive (a donor level) or negative (an acceptor level), and that it is stable at a charge of +1 and −1. A level counts here however deep it is, and needn't dope the crystal. Further charges may be stable in r²SCAN+rVV10. The one level that can be compared is (+1/−1): r²SCAN+rVV10, HSE06 and DD-RSH-CAM put it 7%, 18% and 26% of the way up their gaps, and differ by 19% of the gap. These results aren't independent: each hybrid starts from r²SCAN+rVV10's structures and spins and tries no other charge, and r²SCAN+rVV10 takes HSE06's band edges. In this comparison HSE06's valence-band top rests on its own step from the supercell's k-point, and DD-RSH-CAM's on r²SCAN's, which can by itself part their levels.", "The remaining notes are on the crystal's structure and ground state.", "At its size, the gap in r²SCAN+rVV10 is typically 20 to 40% too narrow, by our tests, and can be under half the real one."]}, "run_times": {"this_property": ["Our DFT code, r²SCAN single point, 2 runs (2 atoms): 2 s (6×6×6 k-mesh) and 3 s (9×9×9 k-mesh) on 4 vCPUs (Intel Xeon).", "Our DFT code, r²SCAN single point with band energies, 3 runs (2 atoms): from 4 s (7×7×7 k-mesh, bands at 4 k-points) to 7 s (6×6×6 k-mesh, bands at 45 k-points) on 4 vCPUs, summing to 17 s.", "Our DFT code, HSE06 single point with band energies (2 atoms, 7×7×7 k-mesh, bands at 2 k-points): 11 s on 16 vCPUs (AMD EPYC).", "Our DFT code, r²SCAN DFPT Γ-point phonons, permittivity and Born charges with their ground state (2 atoms, 432 k-points, 2,000-point k-mesh for the density and further k-points of its own for the field's response): 14 s on 4 vCPUs (AMD EPYC).", "pydefect, finite-size charge corrections, 15 runs: 1 to 4 s each on 4 vCPUs, summing to 32 s.", "Our DFT code, HSE06 single point of the perfect supercell for the step to the valence-band top (54 atoms, 1 k-point): 24 s on 16 vCPUs (Intel Xeon).", "Our DFT code, HSE06 single point with band edges for the step to the valence-band top (2 atoms, 576 k-points): 11 s on 16 vCPUs (Intel Xeon).", "Its runs, timed or not, include those on the perfect crystal, and the semilocal search for the defect's structures."]}}